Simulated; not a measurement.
{"formula": "Sr2SnO2Se2", "space_group": "C2/m", "property": "Seebeck coefficient against doping and temperature", "of": {"carriers": "electrons"}, "method": {"name": "Boltzmann equation at a constant relaxation time, on r²SCAN's bands with spin–orbit coupling", "program": "The DFT code and BoltzTraP2 26.3.1", "known_error": "In our only tests with gaps over 1 eV in r²SCAN, on three oxides and TiCoSb, whose gaps reach 2.2 eV, it fell short of all 14 measured coefficients, typically by a third."}, "notes": ["BoltzTraP2 interpolated the bands from 592 k-points that symmetry leaves distinct, and misses further points near the edges by about 1 meV.", "Each mass is that of one parabolic band with as many electrons and the same conductivity or Seebeck coefficient.", "The values without an axis are for grains of all orientations side by side. In so low a symmetry the axes are the conductivity's principal ones, which are found anew at each doping and temperature.", "While one sign of carrier conducts, the coefficient depends on how the relaxation time changes with energy, and not on its length. The second set of values has scattering in proportion to the density of states, which in doped crystals missed measurements by more, nearly always falling short, and sometimes had the wrong sign.", "Doping only moves the Fermi level in the static crystal's bands, which is crude at 10²¹ per cm³. Phonon drag and polarons are left out, and whether the crystal can be so doped or so heated isn't calculated.", "The remaining notes are on the crystal's structure and ground state.", "The gap in r²SCAN is typically 20 to 30% too narrow, by our tests."], "caution": "Some of these results are doubtful; see the notes after them.", "values": {"net_doping_per_cm3": [1e+18, 1e+19, 1e+20, 1e+21], "seebeck_coefficient_microvolt_per_K": {"300 K": [-618, -422, -241, -83], "600 K": [-718, -520, -324, -140], "900 K": [-762, -564, -366, -174]}, "seebeck_coefficient_with_scattering_by_density_of_states_microvolt_per_K": {"300 K": [-424, -231, -77, -62], "600 K": [-594, -397, -216, -112], "900 K": [-689, -492, -301, -153]}, "seebeck_coefficient_by_axis_microvolt_per_K": {"best conducting": {"300 K": [-631, -435, -251, -91], "600 K": [-731, -533, -337, -152], "900 K": [-775, -577, -379, -185]}, "second": {"300 K": [-606, -411, -234, -73], "600 K": [-701, -503, -307, -118], "900 K": [-739, -540, -342, -147]}, "third": {"300 K": [-586, -391, -207, -51], "600 K": [-674, -476, -280, -98], "900 K": [-719, -520, -323, -135]}}, "conductivity_over_relaxation_time_1e18_per_ohm_m_s": {"300 K": [0.025, 0.24, 2.3, 19], "600 K": [0.02, 0.2, 2.0, 19], "900 K": [0.019, 0.19, 1.9, 18]}, "conductivity_over_relaxation_time_by_axis_1e18_per_ohm_m_s": {"best conducting": {"300 K": [0.044, 0.43, 4.1, 39], "600 K": [0.04, 0.4, 4.0, 39], "900 K": [0.04, 0.4, 4.0, 40]}, "second": {"300 K": [0.02, 0.2, 1.8, 14], "600 K": [0.015, 0.15, 1.5, 12], "900 K": [0.013, 0.13, 1.2, 11]}, "third": {"300 K": [0.01, 0.1, 0.88, 5.0], "600 K": [0.0062, 0.062, 0.59, 4.2], "900 K": [0.0047, 0.047, 0.46, 3.7]}}, "fermi_level_above_the_conduction_band_bottom_eV": {"300 K": [-0.1, -0.04, 0.03, 0.13], "600 K": [-0.28, -0.16, -0.04, 0.12], "900 K": [-0.48, -0.3, -0.12, 0.09]}, "conductivity_mass_in_electron_masses": {"300 K": [1.1, 1.2, 1.2, 1.5], "600 K": [1.4, 1.4, 1.4, 1.5], "900 K": [1.5, 1.5, 1.5, 1.5]}, "seebeck_mass_in_electron_masses": {"300 K": [2.6, 2.7, 2.9, 2.9], "600 K": [2.8, 2.9, 2.9, 2.8], "900 K": [2.7, 2.7, 2.7, 2.5]}, "highest_power_factor_over_relaxation_time_1e10_W_per_m_K2_s": {"300 K": 17, "600 K": 37, "900 K": 55}, "doping_at_that_power_factor_per_cm3": {"300 K": 4e+20, "600 K": 8e+20, "900 K": 1e+21}, "seebeck_coefficient_at_that_power_factor_microvolt_per_K": {"300 K": -147, "600 K": -157, "900 K": -174}, "gap_of_these_bands_eV": 2.29}, "structure": {"cell": {"a": 12.192, "b": 3.949, "c": 7.311, "beta": 121.05}, "sites": [["Sr", "4i", 0.1924, 0, 0.7427], ["Sn", "2a", 0, 0, 0], ["O", "4i", 0.1818, 0, 0.0746], ["Se", "4i", 0.4458, 0, 0.6969]], "relaxed_in": "r²SCAN", "starting_structure": "a calculated one from the Alexandria database"}, "ground_state": {"method": "r²SCAN", "program": "dft", "energy_above_hull_meV_per_atom": 62, "magnetic_order": "none"}, "notes_on_the_results": {"notes": ["The bands have a gap of 2.29 eV, against a gap of 2.30 eV without spin–orbit coupling.", "Within 0.3 eV of their bottom, the conduction bands have minima at Γ (one valley), at the zone-boundary point k = (0.5, 0.5, 0) (2 valleys, 0.04 eV higher) and at the zone-boundary point k = (1, 0, 0) (one valley, 0.20 eV higher). Here k is in the reciprocal axes of the conventional cell. Valleys with a barrier of under 15 meV between them count as one.", "The highest power factor is sought among the dopings of 10¹⁷ to 10²¹ per cm³ that give the coefficient the carriers' own sign, and leave the Fermi level within 0.5 eV of the gap. At 900 K it is still rising at one of those limits."]}, "run_times": {"this_property": ["r²SCAN+SOC single point with band energies, 3 runs (7 atoms, 72 k-points): from 14 s (bands at 85 k-points) to 43 s (bands at 277 k-points) on 16 vCPUs (Intel Xeon), summing to 83 s.", "BoltzTraP2, band interpolation and Boltzmann transport (7 atoms, 6 bands, 592 irreducible k-points): 8 s on 4 vCPUs (Intel Xeon).", "BoltzTraP2, band interpolation and search for valleys (7 atoms, 6 bands, 592 irreducible k-points): 7 s on 4 vCPUs (Intel Xeon).", "Together these used 23 vCPU-minutes."]}}